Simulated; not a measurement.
{"formula": "CaFe2I8", "space_group": "C2/m", "property": "orbital make-up of the electronic states", "method": {"name": "r²SCAN+U+rVV10 (U = 2.5 eV on Fe), with Löwdin's projections of the states", "program": "our DFT code", "known_error": "In our tests on eleven compounds of Cr to Ni, VASP's U, which acts on other orbitals than our DFT code's, gave the d states 1 to 9 points more of the valence edge, in one made the lowest empty state another band's, and moved the d states' centre up by up to 0.4 eV and the anion's p down by up to 0.6 in the five where those were compared, while another choice of orbitals often changes a share by 10 to 60% of itself."}, "notes": ["Our DFT code projects the states on free atoms' orbitals, made orthogonal by Löwdin's method, and our own script averages over energy, so counts and shares are approximate.", "A shell's centre is the mean energy of the middle 80% of its filled states, over all its element's atoms, and its marks are the means around their 10% and 90% points. Its count includes its share of the bonds, so a formally empty shell has one too.", "Energies are from the valence-band top, and states are counted down to −12 eV, or −17 for I 5p. A shell may have gaps between its marks, so its centre is a mean and needn't be a level. Weight in a distant band can pull a mark far out, and the centre too.", "The U lowers the filled states of the shell that it acts on and raises the empty ones, so these figures depend on its size.", "The shares of the highest filled and the lowest empty state are means over any states that are degenerate with them. Those within 0.3 eV can differ, since a flatter band nearby can outweigh that state.", "The rest of the states lies in shells that aren't named, such as most elements' outer s, or in no orbital, as between the atoms. Most metals' empty p shells aren't projected on, so their neighbours' counts and shares take in part of that weight.", "The empty d shell of Ca is projected on for the shares, and not for the counts.", "The d shell of Ca is wide enough to take in part of the neighbours' states, so its weight in the filled states can be too high.", "These states are calculated without spin–orbit coupling, which would split I 5p.", "The remaining notes are on the crystal's structure and ground state.", "In our tests on five chlorides and bromides, the gap in r²SCAN with a U was up to 1.5 eV too narrow.", "With spin–orbit coupling a gap in r²SCAN+U+rVV10 is usually too narrow, so it needn't be nearer the real one than the gap without.", "r²SCAN+U+rVV10 can choose the wrong magnetic order, or give one to a crystal that really has none."], "caution": "The crystal's structure or ground state is in some doubt; see the notes after the results.", "structure": {"cell": {"a": 14.967, "b": 8.556, "c": 7.015, "beta": 93.49}, "sites": [["Ca", "2a", 0, 0, 0], ["Fe", "4i", 0.1756, 0, 0.6275], ["I", "4i", 0.1777, 0, 0.2609], ["I", "4i", 0.3352, 0, 0.7579], ["I", "8j", 0.0894, 0.2424, 0.7423]], "relaxed_in": "r²SCAN+U+rVV10 (U = 2.5 eV on Fe)", "starting_structure": "a calculated one from the Alexandria database"}, "values": {"filled_shells": {"Fe 3d": {"electrons_per_atom": 6.1, "centre_eV": -5.44, "lower_mark_eV": -6.2, "upper_mark_eV": -1.4}, "I 5p": {"electrons_per_atom": 5.4, "centre_eV": -1.43, "lower_mark_eV": -3.0, "upper_mark_eV": -0.3}}, "shares_within_0.3_eV_of_the_valence_band_top_percent": {"I 5p": 94, "Fe 3d": 4, "Ca 3d": 1, "the rest": 1}, "shares_within_0.3_eV_of_the_conduction_band_bottom_percent": {"Fe 3d": 66, "I 5p": 30, "Ca 3d": 1, "the rest": 3}, "shares_of_the_highest_filled_state_percent": {"I 5p": 94, "Fe 3d": 5, "Ca 3d": 1, "the rest": 1}, "shares_of_the_lowest_empty_state_percent": {"Fe 3d": 68, "I 5p": 28, "the rest": 3}}, "ground_state": {"method": "r²SCAN+U+rVV10", "program": "our DFT code", "energy_above_hull_meV_per_atom": 84, "magnetic_order": "antiferromagnetic"}, "notes_on_the_results": {"notes": ["The remaining notes are on the crystal's structure and ground state.", "The crystal's relaxation moved far from the starting structure.", "The ground state's band edges weren't searched for again with spin–orbit coupling, so its gap with that may be too wide."]}, "run_times": {"this_property": ["Our DFT code, r²SCAN+U+rVV10 single point with density of states, 2 runs (22 atoms, 36 k-points, 224-point k-mesh for the density of states, spin-polarised): 3.6 to 4.0 min each on 16 vCPUs (AMD EPYC).", "Of these, the runs added for the analysis of the shells (methods run: r²SCAN+U+rVV10) used 58 vCPU-minutes.", "Of these, the runs added for the analysis of the band edges (methods run: r²SCAN+U+rVV10) used 65 vCPU-minutes.", "A calculation may also rest on runs that weren't added for it."]}}